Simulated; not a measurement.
{"formula": "YNi6P4", "space_group": "P-6m2", "property": "electric field gradients and quadrupole couplings", "method": {"name": "r²SCAN", "program": "our DFT code", "known_error": "In our tests on 74 crystals, 83 quadrupole couplings of various elements lay typically 10% from the measured ones, and within 25% four times in five, though small ones can be far off."}, "notes": ["The gradients are for atoms at rest. Vzz is the tensor's principal value of largest size. A coupling is the size of eQVzz/h, for the isotope's tabulated quadrupole moment Q (Stone, IAEA, INDC(NDS)-0833, 2021). A site's number counts its element's sites in the structure's order."], "caution": "Some of these results are doubtful; see the notes after them.", "values": {"sites": {"Y": {"Vzz_1e21_V_per_m2": -4.73, "asymmetry": 0.0}, "Ni1": {"Vzz_1e21_V_per_m2": 4.19, "asymmetry": 0.54, "Vzz_axis": "along c", "isotope": "61Ni", "quadrupole_coupling_size_MHz": 16.4, "highest_NQR_line_MHz": 8.6}, "Ni2": {"Vzz_1e21_V_per_m2": -1.91, "asymmetry": 0.86, "Vzz_axis": "along c", "isotope": "61Ni", "quadrupole_coupling_size_MHz": 7.48, "highest_NQR_line_MHz": 4.17}, "P1": {"Vzz_1e21_V_per_m2": -1.1, "asymmetry": 0.0}, "P2": {"Vzz_1e21_V_per_m2": 1.31, "asymmetry": 0.62}}}, "structure": {"cell": {"a": 6.564, "c": 3.595}, "sites": [["Y", "1a", 0, 0, 0], ["Ni", "3j", 0.5368, 0.4632, 0], ["Ni", "3k", 0.2031, 0.7969, 0.5], ["P", "1c", "1/3", "2/3", 0], ["P", "3k", 0.8107, 0.1893, 0.5]], "relaxed_in": "r²SCAN", "starting_structure": "a calculated one from the Alexandria database"}, "ground_state": {"method": "r²SCAN", "program": "our DFT code", "energy_above_hull_meV_per_atom": 72, "magnetic_order": "none"}, "notes_on_the_results": {"notes": ["By Löwdin's projections, Ni1's d orbitals hold 8.88 electrons, and dxy + dx²−y² − (dxz + dyz)/2 − dz² is +0.11, with z along the axis of Vzz; Ni2's d orbitals hold 8.91 electrons, and dxy + dx²−y² − (dxz + dyz)/2 − dz² is −0.12, with z along the axis of Vzz. These counts move charge from anions to cations, so they compare only between sites with like neighbours, and to about 0.03 electron. A positive imbalance makes Vzz more positive, but uneven p orbitals, which aren't counted, often outweigh it.", "The gradient at Ni1 and Ni2 is less sure than the known error says. In our repeats of gradients over 0.3 × 10²¹ V/m² that passed our other checks, our DFT code's and VASP's sizes differed by over a quarter at 17 of 48 sites of Ni and 12 of 44 of Ir, against 4% of all others.", "At Y, P1 and P2, a coarser mesh of k-points may change the gradient by up to a quarter, or by 0.04 × 10²¹ V/m² where it is small.", "Where the asymmetry is near 1, Vzz's sign and axis say little."]}, "run_times": {"this_property": ["Our DFT code, r²SCAN single point with electric field gradients, 2 runs (11 atoms): 26 s (896 k-points) and 45 s (1,800 k-points) on 4 vCPUs (AMD EPYC).", "Our DFT code, r²SCAN single point (11 atoms, 896 k-points): 33 s on 4 vCPUs (AMD EPYC).", "Together these used 6.9 vCPU-minutes."]}}